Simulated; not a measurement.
{"formula": "BaTi4(PO4)6", "space_group": "R-3", "property": "lattice thermal conductivity", "of": {"temperature_K": 300}, "method": {"name": "the phonons' Boltzmann equation with three-phonon, four-phonon and isotope scattering, and wave-like tunnelling between branches, on forces from r²SCAN", "program": "The DFT code, phono3py 4.13 and FourPhonon 1.3, with our own scripts for the force constants", "known_error": "In our test of r²SCAN near 300 K on 44 crystals that are bonded in three dimensions, it lay typically 13% above single crystals' measured values and 50% above polycrystals', and one in ten was off by a factor of 2."}, "notes": ["The crystal is taken as perfectly ordered, and any mixing of its elements on one kind of site, as in a solid solution, would usually lower the conductivity, and greatly if their masses differ widely.", "The conductivity is a mean over directions, for the perfect lattice as it is at 0 K, whether or not that survives to this temperature.", "The force constants were fitted to the forces in 48 randomly displaced supercells, with Born charges found by perturbation theory with r²SCAN.", "The strongest bonds set the cubic forces' share, which says little of a loosely held atom.", "The carriers' medians are weighted by the heat that each mode carries, and that of the free path needn't be the product of the other two. These medians follow whichever modes still carry the heat, so more scattering can raise them.", "Branches are counted from the lowest at each wavevector.", "The phonons' mesh has 225 wavevectors, and a listed mode's share of the heat is that of all its equivalent wavevectors together. The modes nearest Γ also stand for the longer waves that the mesh misses, so their shares, and those of the lowest frequencies, depend on the mesh. The four-phonon rates are sampled at random, so the lifetime and share of a mode that is scattered mostly that way can be far off.", "Tunnelling between branches is in the conductivity, and is left out of the shares of the heat and of the medians.", "The grains' walls are taken to scatter every phonon. The values by axis within one grain have the bulk crystal's tunnelling.", "Wavevectors q are in the reciprocal axes of the conventional cell.", "The remaining notes are on the crystal's structure and ground state.", "In a wide-gap oxide of Ti, V, Nb, Ta, Mo or W, the gap in r²SCAN is typically 0 to 15% below the measured edge of absorption, by our tests."], "caution": "Some of these results are doubtful; see the notes after them.", "values": {"conductivity_W_per_m_K": 1.9, "conductivity_by_axis_W_per_m_K": {"a": 1.8, "b": 1.8, "c": 2.1}, "isotopically_pure_conductivity_W_per_m_K": 1.9, "conductivity_in_100_nm_grains_W_per_m_K": 1.7, "conductivity_by_axis_within_one_100_nm_grain_W_per_m_K": {"a": 1.6, "b": 1.6, "c": 1.9}, "frequency_below_which_heat_is_carried_in_100_nm_grains_cm-1": {"50%": 110, "90%": 338}, "percent_of_heat_by_the_lowest_three_branches_in_100_nm_grains": 33, "lattice_thermal_diffusivity_mm2_per_s": 0.93, "isochoric_heat_capacity_MJ_per_m3_K": 2.04, "heat_carriers": {"median_free_path_nm": 3.4, "median_speed_km_per_s": 2.4, "median_lifetime_ps": 1.6, "percent_of_heat_capacity_that_carries_half_the_heat": 2.4}, "frequency_below_which_heat_is_carried_cm-1": {"50%": 87, "90%": 304}, "percent_of_heat_by_frequency_cm-1": {"0 to 50": 36, "50 to 100": 18, "100 to 150": 15, "150 to 200": 9, "200 to 250": 7, "250 to 300": 5, "300 to 350": 2, "350 to 400": 2, "400 to 450": 3, "over 450": 3}, "percent_of_heat_by_branch": {"1": 13, "2": 17, "3": 11, "4": 7, "5": 4, "6": 2, "7 to 105": 46}, "modes_that_carry_the_most_heat": [{"branch": 2, "at": "q = (1/5, 0, 0)", "equivalent_wavevectors": 6, "frequency_cm-1": 41, "speed_km_per_s": 4.3, "lifetime_ps": 11, "percent_of_heat": 8.3}, {"branch": 1, "at": "q = (1/5, 0, 0)", "equivalent_wavevectors": 6, "frequency_cm-1": 35, "speed_km_per_s": 2.9, "lifetime_ps": 14, "percent_of_heat": 5.0}, {"branch": 3, "at": "q = (0, 0, 1/3)", "equivalent_wavevectors": 2, "frequency_cm-1": 36, "speed_km_per_s": 7.3, "lifetime_ps": 14, "percent_of_heat": 4.7}, {"branch": 1, "at": "q = (0, 0, 1/3)", "equivalent_wavevectors": 2, "frequency_cm-1": 22, "speed_km_per_s": 4.2, "lifetime_ps": 29, "percent_of_heat": 3.1}, {"branch": 2, "at": "q = (0, 0, 1/3)", "equivalent_wavevectors": 2, "frequency_cm-1": 22, "speed_km_per_s": 4.2, "lifetime_ps": 29, "percent_of_heat": 3.1}, {"branch": 2, "at": "q = (0, 1/5, 1/3)", "equivalent_wavevectors": 6, "frequency_cm-1": 37, "speed_km_per_s": 2.9, "lifetime_ps": 11, "percent_of_heat": 3.0}, {"branch": 1, "at": "q = (0, 1/5, 1/3)", "equivalent_wavevectors": 6, "frequency_cm-1": 35, "speed_km_per_s": 2.6, "lifetime_ps": 9.3, "percent_of_heat": 2.2}, {"branch": 2, "at": "q = (1/5, 0, 1/3)", "equivalent_wavevectors": 6, "frequency_cm-1": 40, "speed_km_per_s": 2.4, "lifetime_ps": 9.1, "percent_of_heat": 1.7}], "heat_capacity_weighted_anharmonic_linewidth_percent_of_frequency": 2.6, "cubic_forces_at_classical_thermal_displacements_percent_of_harmonic": 12, "four_phonon_percent_of_heat_carrying_phonons_scattering": 17, "tunnelling_percent_of_conductivity": 34}, "structure": {"cell": {"a": 8.296, "c": 23.272}, "sites": [["Ba", "3a", 0, 0, 0], ["Ti", "6c", 0, 0, 0.151], ["Ti", "6c", 0, 0, 0.3521], ["P", "18f", 0.0002, 0.283, 0.7488], ["O", "18f", 0.0091, 0.1893, 0.0954], ["O", "18f", 0.0324, 0.8304, 0.1961], ["O", "18f", 0.0668, 0.2156, 0.3971], ["O", "18f", 0.0797, 0.2203, 0.6997]], "relaxed_in": "r²SCAN", "starting_structure": "a calculated one from the Materials Cloud three-dimensional crystals database, as copied in the data set Massive Atomic Diversity"}, "ground_state": {"method": "r²SCAN", "program": "dft", "energy_above_hull_meV_per_atom": 0, "magnetic_order": "none"}, "notes_on_the_results": {"notes": ["The conductivity would be 17% higher without four-phonon scattering, and unchanged in the relaxation-time approximation.", "Our own correction for the longest sound waves, which phono3py's mesh samples poorly, gives 6% of the conductivity.", "Tunnelling isn't calculated again for the mean values without four-phonon scattering, with one isotope of each element and in grains, but is held at 0.64 W/(m K).", "By the fitted force constants, the lowest optical mode at Γ is 55 cm⁻¹, moving the atoms mostly perpendicular to c, with 78% of its kinetic energy on Ba and 14% on O; and the lowest mode of the waves that double the cell, at q = (0, 0, 3/2), is 32 cm⁻¹, moving the atoms mostly perpendicular to c, with 84% of its kinetic energy on Ba and 13% on O. Under 40 cm⁻¹ the fit can be off by tens of cm⁻¹, and can hide a weak instability.", "A separate calculation of its harmonic spectrum, by frozen waves, found no imaginary mode at its own wavevectors."]}, "run_times": {"this_property": ["Drawing of randomly displaced supercells: 3 s on 4 vCPUs (AMD EPYC).", "r²SCAN single point, 52 runs: from 8 s (105 atoms, 2 k-points) to 51 s (140 atoms, 2×2×2 k-mesh) on 16 vCPUs (AMD EPYC), summing to 19 min.", "r²SCAN DFPT permittivity and Born charges with their ground state (35 atoms, 25 k-points, further k-points of its own for the field's response): 23 s on 16 vCPUs (AMD EPYC).", "phono3py and FourPhonon, phonon Boltzmann transport with three-phonon scattering and randomly sampled four-phonon processes, after a fit of force constants to given forces (35 atoms, 225 three-phonon q-points): 9.0 min on 16 vCPUs (Intel Xeon).", "Together these used 7.6 vCPU-hours."]}}